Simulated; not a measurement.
{"formula": "AgVO3", "space_group": "Cm", "property": "lattice thermal conductivity", "of": {"temperature_K": 300}, "method": {"name": "the phonons' Boltzmann equation with three-phonon, four-phonon and isotope scattering, and wave-like tunnelling between branches, on forces from r²SCAN", "program": "The DFT code, phono3py 4.13 and FourPhonon 1.3, with our own scripts for the force constants", "known_error": "In our test of r²SCAN near 300 K on 7 crystals with such strongly damped phonons, it was typically a factor of 1.4 from the measured value, and mostly too low."}, "notes": ["The crystal is taken as perfectly ordered, and any mixing of its elements on one kind of site, as in a solid solution, would usually lower the conductivity, and greatly if their masses differ widely.", "The conductivity is a mean over directions, for the perfect lattice as it is at 0 K, whether or not that survives to this temperature.", "The force constants were fitted to the forces in 142 randomly displaced supercells, with Born charges found by perturbation theory with r²SCAN.", "The strongest bonds set the cubic forces' share, which says little of a loosely held atom.", "The carriers' medians are weighted by the heat that each mode carries, and that of the free path needn't be the product of the other two. These medians follow whichever modes still carry the heat, so more scattering can raise them.", "The carriers' speed along a direction is only its part that way, and the figures that name no direction are of the mean.", "Branches are counted from the lowest at each wavevector.", "The phonons' mesh has 330 wavevectors, and a listed mode's share of the heat is that of all its equivalent wavevectors together. The modes nearest Γ also stand for the longer waves that the mesh misses, so their shares, and those of the lowest frequencies, depend on the mesh.", "Tunnelling between branches is in the conductivity, and is left out of the shares of the heat and of the medians.", "An element's sites are numbered in the order in which the structure lists them.", "Wavevectors q are in the reciprocal axes of the conventional cell.", "The remaining notes are on the crystal's structure and ground state.", "r²SCAN puts Cu's and Ag's filled d levels too high, so such a compound's gap is typically 0.8 to 1.5 eV too narrow, and can close."], "caution": "Some of these results are doubtful; see the notes after them.", "structure": {"cell": {"a": 18.106, "b": 3.553, "c": 8.012, "beta": 104.64}, "sites": [["Ag", "2a", 0, 0, 0], ["Ag", "2a", 0.0988, 0, 0.7311], ["Ag", "2a", 0.2973, 0, 0.9079], ["Ag", "2a", 0.5508, 0, 0.3697], ["V", "2a", 0.2294, 0, 0.4303], ["V", "2a", 0.4205, 0, 0.6383], ["V", "2a", 0.6772, 0, 0.0944], ["V", "2a", 0.8719, 0, 0.3021], ["O", "2a", 0.1428, 0, 0.4645], ["O", "2a", 0.2005, 0, 0.1529], ["O", "2a", 0.2894, 0, 0.6247], ["O", "2a", 0.3601, 0, 0.3651], ["O", "2a", 0.4279, 0, 0.8517], ["O", "2a", 0.5129, 0, 0.6302], ["O", "2a", 0.5852, 0, 0.104], ["O", "2a", 0.6712, 0, 0.8814], ["O", "2a", 0.7389, 0, 0.3607], ["O", "2a", 0.8126, 0, 0.1024], ["O", "2a", 0.8989, 0, 0.575], ["O", "2a", 0.9587, 0, 0.27]], "relaxed_in": "r²SCAN", "starting_structure": "a calculated one from the Materials Project"}, "values": {"conductivity_W_per_m_K": 1.4, "conductivity_by_axis_W_per_m_K": {"a": 0.92, "b": 2.3, "c": 0.82}, "principal_conductivities_W_per_m_K": [0.77, 1.0, 2.3], "isotopically_pure_conductivity_W_per_m_K": 1.4, "conductivity_in_100_nm_grains_W_per_m_K": 1.3, "conductivity_by_axis_within_one_100_nm_grain_W_per_m_K": {"a": 0.88, "b": 2.3, "c": 0.77}, "frequency_below_which_heat_is_carried_in_100_nm_grains_cm-1": {"50%": 195, "90%": 627}, "percent_of_heat_by_the_lowest_three_branches_in_100_nm_grains": 28, "lattice_thermal_diffusivity_mm2_per_s": 0.53, "isochoric_heat_capacity_MJ_per_m3_K": 2.58, "heat_carriers": {"median_free_path_nm": 1.6, "median_speed_km_per_s": 2.1, "median_lifetime_ps": 0.4, "percent_of_heat_capacity_that_carries_half_the_heat": 3.7}, "heat_carriers_along_the_best_direction": {"median_speed_km_per_s": 2.1, "median_lifetime_ps": 0.33, "percent_of_heat_capacity_that_carries_half_the_heat": 4.1}, "heat_carriers_along_the_worst_direction": {"median_speed_km_per_s": 1.7, "median_lifetime_ps": 4.6, "percent_of_heat_capacity_that_carries_half_the_heat": 0.21}, "frequency_below_which_heat_is_carried_cm-1": {"50%": 166, "90%": 627}, "percent_of_heat_by_frequency_cm-1": {"0 to 100": 40, "100 to 200": 12, "200 to 300": 4, "300 to 400": 12, "400 to 500": 7, "500 to 600": 9, "600 to 700": 11, "over 700": 4}, "percent_of_heat_by_branch": {"1": 11, "2": 12, "3": 7, "4": 1, "5": 1, "6": 0, "7 to 60": 67}, "modes_that_carry_the_most_heat": [{"branch": 3, "at": "q = (1/3, 0, 0)", "equivalent_wavevectors": 2, "frequency_cm-1": 27, "speed_km_per_s": 3.8, "lifetime_ps": 8.1, "percent_of_heat": 2.1}, {"branch": 3, "at": "q = (0, 0, 1/5)", "equivalent_wavevectors": 2, "frequency_cm-1": 36, "speed_km_per_s": 3.5, "lifetime_ps": 5.8, "percent_of_heat": 1.8}, {"branch": 50, "at": "q = (1/3, 1/11, 0)", "equivalent_wavevectors": 4, "frequency_cm-1": 640, "speed_km_per_s": 19, "lifetime_ps": 0.29, "percent_of_heat": 1.5}, {"branch": 1, "at": "q = (1/3, 0, 0)", "equivalent_wavevectors": 2, "frequency_cm-1": 12, "speed_km_per_s": 2.6, "lifetime_ps": 12, "percent_of_heat": 1.4}, {"branch": 2, "at": "q = (0, 1/11, 1/5)", "equivalent_wavevectors": 4, "frequency_cm-1": 26, "speed_km_per_s": 2.2, "lifetime_ps": 6.3, "percent_of_heat": 1.4}, {"branch": 3, "at": "q = (1/3, 0, −1/5)", "equivalent_wavevectors": 2, "frequency_cm-1": 39, "speed_km_per_s": 3.0, "lifetime_ps": 5.7, "percent_of_heat": 1.3}, {"branch": 2, "at": "q = (0, 0, 1/5)", "equivalent_wavevectors": 2, "frequency_cm-1": 21, "speed_km_per_s": 2.5, "lifetime_ps": 7.8, "percent_of_heat": 1.2}, {"branch": 2, "at": "q = (1/3, 1/11, 0)", "equivalent_wavevectors": 4, "frequency_cm-1": 23, "speed_km_per_s": 2.1, "lifetime_ps": 6.0, "percent_of_heat": 1.1}], "heat_capacity_weighted_anharmonic_linewidth_percent_of_frequency": 7.3, "cubic_forces_at_classical_thermal_displacements_percent_of_harmonic": 16, "four_phonon_percent_of_heat_carrying_phonons_scattering": 13, "tunnelling_percent_of_conductivity": 42}, "ground_state": {"method": "r²SCAN", "program": "dft", "energy_above_hull_meV_per_atom": 0, "magnetic_order": "none"}, "notes_on_the_results": {"notes": ["The direction of the lowest principal value lies 25° from c.", "The conductivity would be 9% higher without four-phonon scattering, and 2% lower in the relaxation-time approximation.", "Our own correction for the longest sound waves, which phono3py's mesh samples poorly, gives 4% of the conductivity.", "The grains' walls are taken to scatter every phonon. The conductivity in grains includes 0.57 W/(m K) of tunnelling, which was calculated again with the walls' scattering added to the modes' widths. The values by axis within one grain include tunnelling.", "Tunnelling isn't calculated again for the mean values without four-phonon scattering and with one isotope of each element, but is held at 0.57 W/(m K).", "By the fitted force constants, the lowest optical mode at Γ is 49 cm⁻¹, moving the atoms mostly along b, with 95% of its kinetic energy on Ag (83% on Ag3); and the lowest mode of the waves that double the cell, at q = (1, 0, 1/2), is 8 cm⁻¹, moving the atoms mostly along b, with 57% of its kinetic energy on Ag (31% on Ag3 and 13% on Ag1), 22% on V and 21% on O. Under 40 cm⁻¹ the fit can be off by tens of cm⁻¹, and can hide a weak instability. A mode can be low because its atoms are heavy, so these shares needn't show which atom is held most loosely.", "At 300 K its phonons are strongly damped. Heat then also shifts their frequencies, which is left out, and can change the value by a third or more.", "In its harmonic spectrum, by frozen waves, a mode at Γ or on the zone's boundary is too soft, beside the calculation's noise, to be sure of its frequency or that it's real."]}, "run_times": {"this_property": ["Drawing of randomly displaced supercells: 3 s on 4 vCPUs (Intel Xeon).", "r²SCAN single point, 146 runs: from 8 s (60 atoms, 2×2×2 k-mesh) to 67 s (100 atoms, 18 k-points) on 16 vCPUs (AMD EPYC), summing to 51 min.", "r²SCAN DFPT permittivity and Born charges with their ground state (20 atoms, 80 k-points, further k-points of its own for the field's response): 3.0 min on 4 vCPUs (Intel Xeon).", "phono3py and FourPhonon, phonon Boltzmann transport with three-phonon scattering and randomly sampled four-phonon processes, after a fit of force constants to given forces (20 atoms, 330 three-phonon q-points): 16 min on 16 vCPUs (AMD EPYC).", "Together these used 18 vCPU-hours."]}}